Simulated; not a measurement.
{"formula": "LaICl2", "space_group": "P2_1/m", "property": "spin–orbit splittings at the band edges", "method": {"name": "r²SCAN with spin–orbit coupling", "program": "dft", "known_error": "In our tests on 11 semiconductors with no atom heavier than tellurium, r²SCAN's split-off energies were typically 5% under the measured ones (in Carrier and Wei, arXiv:cond-mat/0403409), while its gaps are usually too narrow, and its spin splittings have had only one test against measurement (Sakano et al., arXiv:1205.3005)."}, "notes": ["The bands, and so the gap, were made self-consistent with spin–orbit coupling, with no atom moved.", "The crystal has an inversion, which with time reversal keeps every level twofold, so no band's spins are split.", "Coordinates of k are in the reciprocal axes of the conventional cell.", "The remaining notes are on the crystal's structure and ground state.", "The gap of a halide in r²SCAN+rVV10 is typically 25 to 35% too narrow, by our tests.", "With spin–orbit coupling a gap in r²SCAN+rVV10 is usually too narrow, so it needn't be nearer the real one than the gap without."], "caution": "Some of these results are doubtful; see the notes after them.", "structure": {"cell": {"a": 7.251, "b": 4.486, "c": 7.936, "beta": 113.79}, "sites": [["La", "2e", 0.1745, 0.25, 0.3397], ["I", "2e", 0.7499, 0.25, 0.9348], ["Cl", "2e", 0.0947, 0.25, 0.6758], ["Cl", "2e", 0.6076, 0.25, 0.4181]], "relaxed_in": "r²SCAN+rVV10", "starting_structure": "a calculated one from the Open Quantum Materials Database"}, "values": {"r²SCAN_gap_without_the_coupling_eV": 3.13, "r²SCAN_gap_with_the_coupling_eV": 2.89, "valence_top_at": "Γ", "conduction_bottom_at": "near k = (0, 0.33, 0)", "valence_spin_splitting_meV": 0, "valence_spin_splitting_coefficient_α_eV_Å": 0, "conduction_spin_splitting_meV": 0, "conduction_spin_splitting_coefficient_α_eV_Å": 0}, "ground_state": {"method": "r²SCAN+rVV10", "program": "dft", "energy_above_hull_meV_per_atom": 0, "magnetic_order": "none"}, "notes_on_the_results": {"notes": ["Without the coupling, the valence edge at Γ has three levels within 360 meV. With it, the second pair of levels there lies 241 meV lower than the first, and the third 1.03 eV lower. The closest fit to one threefold level has a split-off energy of 877 meV. That doesn't count as a value, since levels so far apart may be unrelated, and fit by chance.", "Without the coupling, the conduction edge isn't a threefold level that lies clear of the other bands, so it gets no split-off energy."]}, "run_times": {"this_property": ["r²SCAN single point, 2 runs (8 atoms): 12 s (50 k-points) and 27 s (168 k-points) on 4 vCPUs (Intel Xeon).", "r²SCAN single point with band energies, 2 runs (8 atoms, 50 k-points): 12 s (bands at 11 k-points) and 22 s (bands at 108 k-points) on 4 vCPUs (Intel Xeon).", "r²SCAN+SOC single point with band energies (8 atoms, 50 k-points, with a search for the band edges over many further k-points): 6 s on 16 vCPUs (AMD EPYC).", "Together these used 6.5 vCPU-minutes."]}}